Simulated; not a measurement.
{"formula": "TiTa2Nb", "space_group": "Fm-3m", "property": "magnetic ground state among collinear orders", "method": {"name": "r²SCAN", "program": "dft", "known_error": "On metals with no moment on V to Ni or in an f shell in our tests, it told rightly whether a magnet has a net moment or is an antiferromagnet in 4 of 7, gave moments to 7 of 18 that have no magnetic order, and made weak magnets' moments several times too large. Its competing phases and elements may have used any of our builds. Put on one zero, their energies agreed within 0.13 meV per atom in nine of ten, but about one magnetic run in fifty ended in another state."}, "notes": ["The moments are spins alone, and a site's is that within a sphere whose radius is about 0.4 of its atom's shortest bond.", "The values with spin–orbit coupling rest on a further run, with no atom moved and the spins started along c. All the others leave it out.", "The polarisation is averaged over about 0.1 eV.", "r²SCAN can give a metal moments that are too large, or that the real one lacks, and can choose the wrong order."], "caution": "Some of these results are doubtful; see the notes after them.", "structure": {"cell": {"a": 6.586}, "sites": [["Ti", "4a", 0, 0, 0], ["Ta", "8c", 0.25, 0.25, 0.25], ["Nb", "4b", 0.5, 0.5, 0.5]], "relaxed_in": "r²SCAN", "starting_structure": "a calculated one from the Alexandria database"}, "values": {"magnetic_order": "ferromagnetic", "kind_of_order_is_decided_in_this_method": true, "net_moment_μB_per_formula_unit": 1.25, "magnetisation_T": 0.2, "site_moments_μB": {"Ti": 0.74, "Ta": 0.18, "Nb": -0.2}, "spin_polarisation_at_fermi_level_percent": 0, "with_spin_orbit": {"sizes_of_spin_moments_μB": {"Ti": 0.73, "Ta": 0.17, "Nb": 0.2}, "net_spin_moment_μB_per_formula_unit": 1.24}, "without_it_on_the_same_k_points": {"sizes_of_spin_moments_μB": {"Ti": 0.73, "Ta": 0.17, "Nb": 0.21}, "net_spin_moment_μB_per_formula_unit": 1.2}, "list_of_orders": [{"order": "parallel spins", "energy_meV_per_magnetic_atom": 0}, {"order": "spins opposed in all of the Nb–Ti pairs at 3.29 Å and 1/4 of the Ti–Ti pairs at 4.66 Å (0.2 μB on only half of the Nb)", "energy_meV_per_magnetic_atom": 13.7}, {"order": "spins opposed in half of the Ti–Ti pairs at 4.66 Å (0.4 μB on Ti and no moment on Nb)", "energy_meV_per_magnetic_atom": 24}]}, "ground_state": {"method": "r²SCAN", "program": "dft", "energy_above_hull_meV_per_atom": 61}, "notes_on_the_results": {"notes": ["By their coarse meshes of k-points, the list's energies can be several meV off.", "This is the lowest state found from six collinear starts. The list's distances and energies, per Ti, are from rougher runs with fewer k-points, on the structure relaxed from parallel spins. With the two compared states relaxed and with the full k-points, the best other state of short period (spins opposed in half of the Ti–Ti pairs at 4.66 Å) lies 20 meV per Ti higher. An order that turns over less often, as with two layers up and two down, or unevenly, as with one spin in four, lies closer to parallel spins, at +11.1 meV per Ti with the full k-points, but isn't counted as the best other state. The list leaves out further states, from +66 up."]}}